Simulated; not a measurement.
{"series": "surface segregation, as the crystal changes (dopant: Al; its sublattice: cation sites; face: (110); cover: none)", "what_changes": "the crystal", "about": "These values are gathered from the members' own records, and the series may have further members that aren't given here. A pair of members is compared in the methods that have both. The methods disagree on it if two put it in opposite orders, each by more than any stated margin, and it's otherwise too close to tell if one is within that margin. Signs are counted likewise. A percentage is null where the mean size is within the margin. Agreement between methods doesn't show that they're right.", "quantities": [{"quantity": "the segregation energy from a deep layer to the lowest site in the outermost layer of the atoms that it replaces, with any cover left in place, in eV", "methods_and_checks": ["Plane-wave PAW DFT on slabs in the DFT code, with no zero-point terms. The structures were relaxed with r²SCAN+rVV10, and any other method is a single point on those. This sort of step missed our check against measurements. Against 6 measured segregation enthalpies on Si(001) and Ge(001), r²SCAN+rVV10 was off by 0.29 eV on average (53% of their mean size), and too low in 4. On the same structures the error was 0.30 eV (53%) in HSE06-D3(BJ), 0.26 eV (47%) in rev-vdW-DF2, 0.28 eV (51%) in RPBE. Of 9 differences over 0.3 eV between those cases, r²SCAN+rVV10 had the right sign in 8, and was off by 0.39 eV (72%) on average. The references are all one laboratory's, from growth that may not have reached equilibrium, and no compound was checked. RPBE has no dispersion term, so can put a state that dispersion binds, as it does a large adsorbed molecule, far too high. The methods' agreement is therefore also counted without it. "], "members": [{"member": "GaAs", "r²SCAN+rVV10": 0.2, "HSE06-D3(BJ)": 0.22, "rev-vdW-DF2": 0.23, "RPBE": 0.25, "ωB97M-V": 0.22}, {"member": "GaP", "r²SCAN+rVV10": 0.19, "HSE06-D3(BJ)": 0.21, "rev-vdW-DF2": 0.23, "RPBE": 0.26, "ωB97M-V": 0.2}, {"member": "GaSb", "r²SCAN+rVV10": 0.15, "HSE06-D3(BJ)": 0.17, "rev-vdW-DF2": 0.17, "RPBE": 0.2}, {"member": "InAs", "r²SCAN+rVV10": 0.28, "HSE06-D3(BJ)": 0.29, "rev-vdW-DF2": 0.31, "RPBE": 0.32, "ωB97M-V": 0.27}, {"member": "InP", "r²SCAN+rVV10": 0.28, "HSE06-D3(BJ)": 0.28, "rev-vdW-DF2": 0.33, "RPBE": 0.33, "ωB97M-V": 0.25}, {"member": "InSb", "r²SCAN+rVV10": 0.25, "HSE06-D3(BJ)": 0.25, "rev-vdW-DF2": 0.27, "RPBE": 0.3, "ωB97M-V": 0.23}], "agreement": {"margin": 0.03, "all methods but RPBE": {"on_each_member's_sign": {"agree": 6, "disagree": 0}, "on_each_pair's_order": {"agree": 8, "disagree": 0, "too_close_to_tell": 7}}, "all methods": {"on_each_member's_sign": {"agree": 6, "disagree": 0}, "on_each_pair's_order": {"agree": 8, "disagree": 0, "too_close_to_tell": 7}}, "HSE06-D3(BJ) against r²SCAN+rVV10": {"on_each_member's_sign": {"agree": 6, "disagree": 0}, "on_each_pair's_order": {"agree": 10, "disagree": 0, "too_close_to_tell": 5}, "mean_difference": 0.0117, "mean_absolute_difference_as_percent_of_the_mean_size": 5.2, "mean_absolute_difference_in_changes_between_members_as_percent_of_their_mean_size": 17.5}, "rev-vdW-DF2 against r²SCAN+rVV10": {"on_each_member's_sign": {"agree": 6, "disagree": 0}, "on_each_pair's_order": {"agree": 11, "disagree": 0, "too_close_to_tell": 4}, "mean_difference": 0.0317, "mean_absolute_difference_as_percent_of_the_mean_size": 14.1, "mean_absolute_difference_in_changes_between_members_as_percent_of_their_mean_size": 21.6}, "ωB97M-V against r²SCAN+rVV10": {"on_each_member's_sign": {"agree": 5, "disagree": 0}, "on_each_pair's_order": {"agree": 3, "disagree": 0, "too_close_to_tell": 7}, "mean_difference": -0.006, "mean_absolute_difference_as_percent_of_the_mean_size": 7.5, "mean_absolute_difference_in_changes_between_members_as_percent_of_their_mean_size": 50.0}, "RPBE against r²SCAN+rVV10": {"on_each_member's_sign": {"agree": 6, "disagree": 0}, "on_each_pair's_order": {"agree": 11, "disagree": 0, "too_close_to_tell": 4}, "mean_difference": 0.0517, "mean_absolute_difference_as_percent_of_the_mean_size": 23.0, "mean_absolute_difference_in_changes_between_members_as_percent_of_their_mean_size": 15.5}}}, {"quantity": "the segregation energy from a deep layer to the lowest site in the second outermost layer of the atoms that it replaces, with any cover left in place, in eV", "methods_and_checks": ["Plane-wave PAW DFT on slabs in the DFT code, with no zero-point terms. The structures were relaxed with r²SCAN+rVV10, and any other method is a single point on those. This sort of step missed our check against measurements. Against 6 measured segregation enthalpies on Si(001) and Ge(001), r²SCAN+rVV10 was off by 0.29 eV on average (53% of their mean size), and too low in 4. On the same structures the error was 0.30 eV (53%) in HSE06-D3(BJ), 0.26 eV (47%) in rev-vdW-DF2, 0.28 eV (51%) in RPBE. Of 9 differences over 0.3 eV between those cases, r²SCAN+rVV10 had the right sign in 8, and was off by 0.39 eV (72%) on average. The references are all one laboratory's, from growth that may not have reached equilibrium, and no compound was checked. RPBE has no dispersion term, so can put a state that dispersion binds, as it does a large adsorbed molecule, far too high. The methods' agreement is therefore also counted without it. "], "members": [{"member": "GaAs", "r²SCAN+rVV10": -0.03, "HSE06-D3(BJ)": -0.04, "rev-vdW-DF2": -0.01, "RPBE": -0.02, "ωB97M-V": -0.03}, {"member": "GaP", "r²SCAN+rVV10": -0.04, "HSE06-D3(BJ)": -0.05, "rev-vdW-DF2": -0.02, "RPBE": -0.03, "ωB97M-V": -0.05}, {"member": "GaSb", "r²SCAN+rVV10": -0.03, "HSE06-D3(BJ)": -0.04, "rev-vdW-DF2": -0.01, "RPBE": -0.03}, {"member": "InAs", "r²SCAN+rVV10": -0.01, "HSE06-D3(BJ)": -0.03, "rev-vdW-DF2": 0.02, "RPBE": 0.01, "ωB97M-V": -0.02}, {"member": "InP", "r²SCAN+rVV10": -0.03, "HSE06-D3(BJ)": -0.06, "rev-vdW-DF2": 0.0, "RPBE": -0.01, "ωB97M-V": -0.04}, {"member": "InSb", "r²SCAN+rVV10": 0.0, "HSE06-D3(BJ)": -0.03, "rev-vdW-DF2": 0.02, "RPBE": 0.02, "ωB97M-V": -0.02}], "agreement": {"margin": 0.03, "all methods but RPBE": {"on_each_member's_sign": {"agree": 0, "disagree": 0, "too_close_to_tell": 6}, "on_each_pair's_order": {"agree": 0, "disagree": 0, "too_close_to_tell": 15}}, "all methods": {"on_each_member's_sign": {"agree": 0, "disagree": 0, "too_close_to_tell": 6}, "on_each_pair's_order": {"agree": 0, "disagree": 0, "too_close_to_tell": 15}}, "HSE06-D3(BJ) against r²SCAN+rVV10": {"on_each_member's_sign": {"agree": 1, "disagree": 0, "too_close_to_tell": 5}, "on_each_pair's_order": {"agree": 0, "disagree": 0, "too_close_to_tell": 15}, "mean_difference": -0.0183, "mean_absolute_difference_as_percent_of_the_mean_size": null, "mean_absolute_difference_in_changes_between_members_as_percent_of_their_mean_size": null}, "rev-vdW-DF2 against r²SCAN+rVV10": {"on_each_member's_sign": {"agree": 0, "disagree": 0, "too_close_to_tell": 6}, "on_each_pair's_order": {"agree": 1, "disagree": 0, "too_close_to_tell": 14}, "mean_difference": 0.0233, "mean_absolute_difference_as_percent_of_the_mean_size": null, "mean_absolute_difference_in_changes_between_members_as_percent_of_their_mean_size": null}, "ωB97M-V against r²SCAN+rVV10": {"on_each_member's_sign": {"agree": 1, "disagree": 0, "too_close_to_tell": 4}, "on_each_pair's_order": {"agree": 0, "disagree": 0, "too_close_to_tell": 10}, "mean_difference": -0.01, "mean_absolute_difference_as_percent_of_the_mean_size": null, "mean_absolute_difference_in_changes_between_members_as_percent_of_their_mean_size": null}, "RPBE against r²SCAN+rVV10": {"on_each_member's_sign": {"agree": 0, "disagree": 0, "too_close_to_tell": 6}, "on_each_pair's_order": {"agree": 1, "disagree": 0, "too_close_to_tell": 14}, "mean_difference": 0.0133, "mean_absolute_difference_as_percent_of_the_mean_size": null, "mean_absolute_difference_in_changes_between_members_as_percent_of_their_mean_size": null}}}]}